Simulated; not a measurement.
{"title": "B(CH₃)₃(g) → B(CH₃)₂* + CH₃*, at two bonded surface atoms (bare Si and bare C) on otherwise H-covered 4H-SiC(11-20)", "sort": "dissociative adsorption", "process": "epitaxy on 4H-SiC from the vapour, or its doping, pretreatment or contamination", "equation": "B(CH₃)₃(g) → B(CH₃)₂* + CH₃*", "surface": "H-covered 4H-SiC(11-20): the unreconstructed a-plane. Each dangling bond bears H, except at the reacting site. The site is two bonded surface atoms (Si and C), which are bare. What it costs to uncover a site isn't counted. In the equation, * marks a group on the surface.", "molecules": ["trimethylborane"], "series": [{"series": "dissociative adsorption, as the face changes (reaction: B(CH₃)₃(g) → B(CH₃)₂* + CH₃*; crystal: 4H-SiC; cover of the other sites: H)", "what_changes": "the face", "here": "(11-20), at two bonded surface atoms (bare Si and bare C)"}, {"series": "dissociative adsorption, as the reaction changes (crystal: 4H-SiC; face: (11-20); cover of the other sites: H; at two bonded surface atoms (bare Si and bare C))", "what_changes": "the reaction", "here": "B(CH₃)₃(g) → B(CH₃)₂* + CH₃*"}], "method": {"slab": "The slab has 5 atomic layers, and was built at the bulk's r²SCAN+rVV10 lattice constants. Its lowest layer is held, as is the underside's ending of H. The top's reconstruction and cover were chosen, and weren't tested against others. For this record DFT relaxed all but the 32 held atoms of the slab's 110 (Si₄₀C₄₀H₃₀), in a periodic cell of 10.65 by 10.07 Å at 90° (1.07 nm²) that is 25 Å high.", "dft": "Plane-wave PAW DFT in our DFT code, with a cutoff of 510 eV (around which the plane waves fade out), a 2×2 mesh of k-points shifted from Γ by 0.5 and 0.5 of a step, Gaussian smearing of 0.02 eV and a dipole correction. Each gas is one molecule in a box, at the same cutoff. Structures were converged on r²SCAN+rVV10's own forces, to 0.03 eV/Å unless a doubt says otherwise, by our optimiser, in which a learned potential only chooses the next point. Each energy is then a single point with a search for lower electronic states, magnetic ones included. The values in HSE06-D3(BJ), rev-vdW-DF2, RPBE and ωB97M-V are such single points on r²SCAN+rVV10's structures, and not those methods' own minima or saddles. RPBE has no dispersion term, so can put a state that dispersion binds, as it does a large adsorbed molecule, far too high.", "search": "Paths were searched with the potential PET-MAD (PET-MAD-S 1.6, learned from r²SCAN without spin), with D3(BJ) added. From 2 choices of reacting atoms it relaxed 99 poses with the bonds half made, tried to climb from 7 of them to saddles, and drove the bonds from 10 other starts, and found 6 paths, repeats included. The choices were of these sorts: B(CH₃)₂ goes to the Si atom and CH₃ to the C atom; B(CH₃)₂ goes to the C atom and CH₃ to the Si atom. One of the lowest paths was then tried in DFT. Each saddle has a negative curvature in DFT, and was followed down on both sides. A lower path, or another reaction altogether, may exist. Any barrier between the gas and the path's start wasn't searched for in DFT.", "zero_point_terms": "They are harmonic, from the vibrations of 15 atoms at and around the reacting bonds, with all the others held. Each is for r²SCAN+rVV10's own states, and needn't suit a method whose value is between others. None is given for a value whose free molecule isn't wholly among those atoms.", "warnings": "The optimiser's points go through the program's interface for dynamics, which can warn of a trajectory's energy whenever the search jumps to an unrelated structure. A real change of electronic state at a given structure shows against its single point, and is then listed as a doubt."}, "known_errors": ["This sort of step missed our check against measurements. Against 3 measured activation energies of hydrides' and HCl's sticking on Si(001) and Ge(001), with zero-point terms added and the lowest of our mechanisms for each, r²SCAN+rVV10 was off by 0.33 eV on average (98% of their mean size), and too low in each. On the same structures the error was 0.26 eV (77%) in HSE06-D3(BJ), 0.21 eV (62%) in rev-vdW-DF2, 0.19 eV (57%) in RPBE. An apparent activation energy of sticking is only a rough measure of the saddle's energy from the gas.", "In 94 random steps of this kind, a second search with two to four times the tries found a path more than 0.1 eV lower, or one with no barrier, in 6, where barriers averaged 1.0 eV. Six slower ones hadn't ended, and neither search can find a mechanism that wasn't among its routes.", "On our structures, mostly of non-metals, VASP's single points repeated 133 of r²SCAN+rVV10's barriers to 0.008 eV on average (1% of their mean size), and 159 reaction energies to 0.012 eV (1%). A finer k-mesh moved such values by under 0.01 eV on average (under 1%), and by 0.17 eV at most.", "Energies are electronic ones, extrapolated to no smearing, with no zero-point, thermal or entropy terms and no spin–orbit coupling. They hold for this slab and coverage, and the slab's size wasn't varied for this case."], "reacting_bonds": {"site_and_mechanism": "B(CH₃)₂ goes to the C atom and CH₃ to the Si atom", "bonds_to_form": ["B111–C8", "C112–Si9"], "bonds_to_break": ["B111–C112"]}, "outcome": "One saddle was found on the path.", "values": [{"quantity": "barrier", "definition": "The energy of the saddle less that of the path's start.", "eV": {"r²SCAN+rVV10": 0.3, "HSE06-D3(BJ)": 0.22, "rev-vdW-DF2": 0.3, "RPBE": 0.7, "ωB97M-V": 0.27}, "agreement": "The slab's 4 methods with dispersion span 0.08 eV, or 27% of r²SCAN+rVV10's value.", "zero_point_term_to_add_eV": {"r²SCAN+rVV10": -0.03}}, {"quantity": "saddle's energy from the gas", "definition": "The energy of the saddle less that of the reactants apart. It's negative where the saddle lies below the gas's level.", "eV": {"r²SCAN+rVV10": -0.16, "HSE06-D3(BJ)": -0.34, "rev-vdW-DF2": -0.14, "RPBE": 0.94, "ωB97M-V": -0.3}, "agreement": "The slab's 4 methods with dispersion agree on the sign, and span 0.20 eV, or 125% of r²SCAN+rVV10's value. RPBE, without dispersion, has the opposite sign to r²SCAN+rVV10."}, {"quantity": "reverse barrier", "definition": "The energy of the saddle less that of the path's end.", "eV": {"r²SCAN+rVV10": 1.92, "HSE06-D3(BJ)": 1.92, "rev-vdW-DF2": 1.77, "RPBE": 1.54, "ωB97M-V": 2.01}, "agreement": "The slab's 4 methods with dispersion span 0.24 eV, or 12% of r²SCAN+rVV10's value.", "zero_point_term_to_add_eV": {"r²SCAN+rVV10": -0.07}}, {"quantity": "largest rise", "definition": "Each method's own largest rise from one state to a later one, between the reactants and the products, among the states that it calculated. In r²SCAN+rVV10 it's from the path's start to the saddle.", "eV": {"r²SCAN+rVV10": 0.3, "HSE06-D3(BJ)": 0.22, "rev-vdW-DF2": 0.3, "RPBE": 0.94, "ωB97M-V": 0.27}, "agreement": "The slab's 4 methods with dispersion span 0.08 eV, or 27% of r²SCAN+rVV10's value.", "zero_point_term_to_add_eV": {"r²SCAN+rVV10": -0.03}}, {"quantity": "adsorption energy", "definition": "The energy of the path's start less that of the reactants apart. It's negative where the gas binds, before it reacts. Only places near the reacting sites were searched.", "eV": {"r²SCAN+rVV10": -0.46, "HSE06-D3(BJ)": -0.56, "rev-vdW-DF2": -0.44, "RPBE": 0.24, "ωB97M-V": -0.57}, "agreement": "The slab's 4 methods with dispersion agree on the sign, and span 0.13 eV, or 28% of r²SCAN+rVV10's value. RPBE, without dispersion, has the opposite sign to r²SCAN+rVV10."}, {"quantity": "reaction energy", "definition": "The energy of the path's end less that of the reactants apart. It's negative where the step releases energy. The product is the minimum in which this path ends, and may not be the lowest.", "eV": {"r²SCAN+rVV10": -2.08, "HSE06-D3(BJ)": -2.26, "rev-vdW-DF2": -1.91, "RPBE": -0.59, "ωB97M-V": -2.31}, "agreement": "The slab's 4 methods with dispersion agree on the sign, and span 0.40 eV, or 19% of r²SCAN+rVV10's value. RPBE, without dispersion, has the same sign as r²SCAN+rVV10."}], "notes": ["No rate is given, since the barrier or the vibrations that were calculated don't support one."], "states": {"about": "All of these are r²SCAN+rVV10's, unless a key names another method. An atom's number is its place in the cell, and a bonded neighbour is any atom within about 1.3 times the sum of the covalent radii, which at a saddle can be a mere contact. Energies count from the surface before the step, with any arriving gas far away. An imaginary wavenumber is from DFT's curvature along a direction that the optimiser's model gave, so its size is a lower limit. Stiff vibrations are the harmonic ones above 1300 cm⁻¹, of the atoms around the reacting bonds alone. A slab's gap and edges are those of the whole thin slab at its k-points, surface states and underside included, so they aren't the material's own. Those points omit Γ, so they can overstate even the slab's gap, and serve only to compare states. Where a molecule has no bound empty level, its LUMO is a state of its box. The dipole is the whole cell's, and is positive where its positive end is on top.", "in_order": [{"state": "the surface before the step", "is": "a minimum", "bonded_neighbours_Å": {"C8": "Si9 1.73, Si6 1.82, Si26 1.84", "Si9": "C8 1.73, C11 1.83, C23 1.83"}, "bader_charges_e": {"C8": -2.76, "Si9": 2.71}, "gap_eV": {"r²SCAN+rVV10": 2.04, "HSE06-D3(BJ)": 2.71}, "band_edges_from_the_vacuum_eV": {"r²SCAN+rVV10": {"highest_filled": -5.06, "lowest_empty": -3.02}, "HSE06-D3(BJ)": {"highest_filled": -5.43, "lowest_empty": -2.73}}, "dipole_e_Å": -0.06}, {"state": "the arriving gas", "is": "a molecule of BC₃H₉", "lengths_Å": {"B111–C112": 1.57}, "stiff_vibrations_per_cm": [1317, 1442, 1470, 2993, 3061, 3101], "bonded_neighbours_Å": {"B111": "C120 1.57, C116 1.57, C112 1.57", "C112": "H114 1.09, H115 1.09, H113 1.10, B111 1.57"}, "bader_charges_e": {"B111": 2.08, "C112": -0.67}, "homo_lumo_gap_eV": {"r²SCAN+rVV10": 6.68, "HSE06-D3(BJ)": 7.56}}, {"state": "the path's start", "is": "a minimum", "energy_eV": -0.46, "lengths_Å": {"B111–C8": 3.81, "C112–Si9": 3.26, "B111–C112": 1.57}, "stiff_vibrations_per_cm": [1441, 1464, 2975, 3032, 3070], "bonded_neighbours_Å": {"C8": "Si9 1.73, Si6 1.82, Si26 1.84", "Si9": "C8 1.73, C11 1.83, C23 1.83", "B111": "C120 1.56, C116 1.57, C112 1.57", "C112": "H115 1.09, H114 1.10, H113 1.10, B111 1.57"}, "bader_charges_e": {"C8": -2.76, "Si9": 2.73, "B111": 2.08, "C112": -0.68, "sum over the atoms from the gas": -0.01}, "gap_eV": {"r²SCAN+rVV10": 2.17, "HSE06-D3(BJ)": 2.84}, "dipole_e_Å": 0.01}, {"state": "the saddle", "is": "a saddle", "energy_eV": -0.16, "lengths_Å": {"B111–C8": 2.36, "C112–Si9": 2.58, "B111–C112": 1.63}, "angles_deg": {"C112–B111–C8": 94, "B111–C112–Si9": 81}, "imaginary_wavenumber_per_cm": 131, "stiff_vibrations_per_cm": [1325, 1387, 1475, 2739, 3006, 3135], "bonded_neighbours_Å": {"C8": "Si9 1.76, Si6 1.84, Si26 1.88", "Si9": "C8 1.76, C11 1.84, C23 1.84", "B111": "C120 1.59, C116 1.59, C112 1.63", "C112": "H115 1.09, H113 1.10, H114 1.12, B111 1.63"}, "bader_charges_e": {"C8": -2.71, "Si9": 2.8, "B111": 1.96, "C112": -0.6, "sum over the atoms from the gas": -0.14}, "gap_eV": {"r²SCAN+rVV10": 2.87, "HSE06-D3(BJ)": 3.52}, "dipole_e_Å": -0.09}, {"state": "the path's end", "is": "a minimum", "energy_eV": -2.08, "lengths_Å": {"B111–C8": 1.62, "C112–Si9": 1.9, "B111–C112": 3.0}, "stiff_vibrations_per_cm": [1445, 1482, 3042, 3107, 3185], "bonded_neighbours_Å": {"C8": "B111 1.62, Si6 1.88, Si9 1.90, Si26 1.94", "Si9": "C11 1.88, C112 1.90, C8 1.90, C23 1.91", "B111": "C116 1.60, C120 1.60, C8 1.62", "C112": "H114 1.08, H115 1.09, H113 1.09, Si9 1.90"}, "bader_charges_e": {"C8": -2.79, "Si9": 2.88, "B111": 1.99, "C112": -0.72, "sum over the atoms from the gas": -0.08}, "gap_eV": {"r²SCAN+rVV10": 3.81, "HSE06-D3(BJ)": 4.43}, "dipole_e_Å": 0.08}]}, "structures": {"about": "Positions in Å of the reacting groups and the atoms that hold them, with the vacuum along +z. The slab is periodic in its plane, so two bonded atoms may be printed a cell apart. The minima and saddles are r²SCAN+rVV10's.", "the path's start": "Si6 6.22 2.57 13.34; C8 6.21 4.39 13.32; Si9 4.65 5.11 13.07; C11 4.47 6.91 13.30; C23 3.52 4.39 11.83; Si26 7.11 5.04 11.86; B111 4.99 5.65 16.71; C112 3.82 4.73 16.20; H113 3.26 4.41 17.09; H114 3.08 5.25 15.58; H115 4.15 3.81 15.71; C116 4.74 7.17 17.00; H117 4.61 7.26 18.09; H118 5.60 7.80 16.76; H119 3.84 7.59 16.54; C120 6.39 5.00 16.99; H121 7.06 5.59 17.61; H122 6.33 3.98 17.36; H123 6.85 4.92 15.99", "the saddle": "Si6 6.21 2.55 13.32; C8 6.21 4.39 13.41; Si9 4.62 5.09 13.17; C11 4.48 6.92 13.31; C23 3.53 4.40 11.85; Si26 7.11 5.03 11.89; B111 5.76 4.67 15.71; C112 4.18 4.28 15.58; H113 3.69 4.60 16.51; H114 3.52 4.80 14.84; H115 4.00 3.21 15.45; C116 5.98 6.11 16.35; H117 5.65 5.96 17.39; H118 7.02 6.43 16.41; H119 5.37 6.94 15.97; C120 6.72 3.58 16.37; H121 6.49 3.58 17.45; H122 6.61 2.55 16.04; H123 7.77 3.87 16.28", "the path's end": "Si6 6.22 2.51 13.32; C8 6.23 4.39 13.51; Si9 4.45 5.06 13.43; C11 4.49 6.94 13.32; C23 3.56 4.41 11.87; Si26 7.09 5.03 11.90; B111 6.62 4.56 15.07; C112 3.63 4.58 15.08; H113 3.38 5.48 15.65; H114 2.72 3.99 15.00; H115 4.31 3.99 15.69; C116 6.27 5.77 16.05; H117 5.90 5.36 16.99; H118 7.21 6.28 16.31; H119 5.58 6.54 15.72; C120 7.16 3.40 16.04; H121 6.30 3.09 16.64; H122 7.61 2.49 15.66; H123 7.86 3.84 16.75"}, "run_times": ["relaxations with the learned potential PET-MAD and D3(BJ) (110 atoms): 23 s on 8 vCPUs (AMD EPYC).", "search for the step's paths with the learned potential PET-MAD and D3(BJ) (123 atoms): 4,103 s on 16 vCPUs (AMD EPYC).", "r²SCAN+rVV10 relaxation in our DFT code, with the learned potential PET-MAD choosing the steps, 4 runs (110 to 123 atoms): 72 to 244 s each on 16 vCPUs (AMD EPYC, Intel Xeon, Intel Xeon 6975P-C).", "r²SCAN+rVV10 single point in our DFT code, with a search for lower electronic states, 7 runs (110 to 123 atoms): 68 to 210 s each on 16 vCPUs (AMD EPYC, Intel Xeon).", "r²SCAN+rVV10 relaxation of a molecule in our DFT code, with the learned potential PET-MAD choosing the steps (13 atoms): 23 s on 8 vCPUs (AMD EPYC).", "r²SCAN+rVV10 single point of a molecule in our DFT code, with a search for lower electronic states (13 atoms): 23 s on 8 vCPUs (AMD EPYC).", "r²SCAN+rVV10 search for saddles and their ends in our DFT code, with the learned potential PET-MAD choosing the steps (123 atoms): 968 s on 16 vCPUs (Intel Xeon 6975P-C).", "rev-vdW-DF2 single point of a molecule in our DFT code, with a search for lower electronic states (13 atoms): 14 s on 8 vCPUs (AMD EPYC).", "RPBE single point of a molecule in our DFT code, with a search for lower electronic states (13 atoms): 8 s on 8 vCPUs (AMD EPYC).", "HSE06-D3(BJ) single point of a molecule in our DFT code, with a search for lower electronic states (13 atoms): 18 s on 8 vCPUs (AMD EPYC).", "ωB97M-V single point of a molecule in our DFT code, with a search for lower electronic states (13 atoms): 80 s on 8 vCPUs (AMD EPYC).", "rev-vdW-DF2 single point in our DFT code, with a search for lower electronic states (110 atoms): 36 s on 16 vCPUs (AMD EPYC).", "RPBE single point in our DFT code, with a search for lower electronic states (110 atoms): 43 s on 16 vCPUs (AMD EPYC).", "HSE06-D3(BJ) single point in our DFT code, with a search for lower electronic states (110 atoms): 262 s on 16 vCPUs (AMD EPYC).", "ωB97M-V single point in our DFT code, with a search for lower electronic states (110 atoms): 1,570 s on 16 vCPUs (AMD EPYC).", "rev-vdW-DF2 single points on 3 structures in our DFT code, with a search for lower electronic states (123 atoms): 167 s on 16 vCPUs (AMD EPYC).", "RPBE single points on 3 structures in our DFT code, with a search for lower electronic states (123 atoms): 181 s on 16 vCPUs (Intel Xeon).", "HSE06-D3(BJ) single points on 3 structures in our DFT code, with a search for lower electronic states (123 atoms): 1,205 s on 16 vCPUs (Intel Xeon).", "ωB97M-V single points on 3 structures in our DFT code, with a search for lower electronic states (123 atoms): 4,855 s on 16 vCPUs (AMD EPYC).", "r²SCAN+rVV10 force constants by finite differences in our DFT code, 4 runs (110 to 123 atoms): 524 to 1,935 s each on 16 vCPUs (AMD EPYC, Intel Xeon, Intel Xeon 6975P-C).", "r²SCAN+rVV10 force constants by finite differences in our DFT code (13 atoms): 209 s on 8 vCPUs (AMD EPYC)."]}